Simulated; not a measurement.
{"formula": "LaCe2UO8", "space_group": "Pmmm", "property": "magnetic ordering temperature, exchange couplings and magnons", "method": {"name": "r²SCAN+U (U = 1 eV on Ce and 1 eV on uranium) fit to collinear orders' energies, with a classical Monte Carlo", "program": "The DFT code and UppASD 6.0.2", "known_error": "Our tests had too few crystals with such spins to give its error."}, "notes": ["The couplings are from the energies of collinear orders, with the relaxed crystal held. 14 runs were made, in cells of up to 24 atoms. The k-meshes have 60 to 75 points.", "The Curie–Weiss temperature is much rougher than an ordering temperature, and can have the wrong sign where couplings compete.", "With the same couplings, quantum spins S would have mean-field and Curie–Weiss temperatures (S + 1)/S times as large as these classical ones.", "With a U the couplings and magnons may still be too strong. Classical spins order too low, which can hide that in the temperature.", "The remaining notes are on the crystal's structure and ground state.", "The ground state's moments on uranium are the spins alone, without the orbital moments that spin–orbit coupling brings. The real moments on uranium, and their order, may be quite different, or they may vanish.", "In our tests on UO₂, CeO₂ and CeF₃, the gap in r²SCAN+U was about 1 to 3 eV too narrow (against the measured gaps in Chen and Kaltsoyannis, J. Phys. Chem. C 126, 11426, 2022; Lukens et al., Chemical Science, 2023; and Itoh et al., Journal of Luminescence, 2009).", "With spin–orbit coupling a gap in r²SCAN+U is usually too narrow, so it needn't be nearer the real one than the gap without.", "r²SCAN+U can choose the wrong magnetic order, or give one to a crystal that really has none."], "caution": "Some of these results are doubtful; see the notes after them.", "structure": {"cell": {"a": 3.989, "b": 5.463, "c": 7.564}, "sites": [["La", "1a", 0, 0, 0], ["Ce", "2t", 0.5, 0.5, 0.252], ["U", "1c", 0, 0, 0.5], ["O", "2o", 0.5, 0.2649, 0], ["O", "2p", 0.5, 0.2388, 0.5], ["O", "4u", 0, 0.2504, 0.2734]], "relaxed_in": "r²SCAN+U (U = 1 eV on Ce and 1 eV on uranium)", "starting_structure": "a calculated one from the Alexandria database"}, "values": {"neel_temperature_K": null}, "ground_state": {"method": "r²SCAN+U", "program": "dft", "energy_above_hull_meV_per_atom": 22, "magnetic_order": "antiferromagnetic"}, "notes_on_the_results": {"notes": ["Because of the f moments of U, none of the figures below is given as a value.", "They are fitted to E = −Σ J e·e over pairs of unit vectors, so a positive J favours parallel spins. There are 4 couplings, out to 7.6 Å, which take in those of longer bonds. The model lacks a coupling between spins two steps apart along a row of neighbours, at 8.0 Å, which no order in a merely doubled cell can show. The fit misses the energies by 0.00 meV per spin, where those energies span 13 meV per spin. The spins are U 1.0 μB, by the orders' net moments. Spin–orbit coupling is left out, and the functional describes the f moments of U badly, so what follows may be far from the truth.", "The chief couplings in meV, each with the first atom's number of such neighbours and how their spins lie: U–U −6.30 (2 at 3.99 Å, opposed), −0.11 (2 at 5.46 Å, opposed), 0.00 (4 at 6.76 Å, parallel), +0.01 (2 at 7.56 Å, parallel).", "All of one atom's couplings add up to: U +12.8 meV. In such a sum each counts as positive where it favours this order. In the model, parallel spins lie 13 meV per spin above this order, with the structure held.", "In the model this order is stable against every small turn, so no spiral, canting or other order lies lower. But the coupling that the model lacks, two steps along a row, can turn such an order into a spiral, and usually lowers the ordering temperature. So a spiral isn't ruled out for the crystal.", "In a classical Monte Carlo (UppASD) it orders at 7.9 K, against 50 K in mean field. In one direction its order has next to no stiffness, since its layers or chains are hardly coupled or since couplings cancel, and a lone layer or chain of such spins never quite orders. So the Monte Carlo's figure is only an estimate: the temperature at which the order spreads across the finite sample that was simulated, or across one of its layers. Whether and where the real crystal orders would depend on its anisotropy and on quantum fluctuations, which are left out. The Curie–Weiss temperature is −49 K for these classical spins.", "Magnons, by UppASD's linear spin-wave theory without anisotropy: their band is 26 meV wide, and long waves travel at 15 km/s in the fastest direction and 0.89 in the slowest."]}, "run_times": {"this_property": ["r²SCAN+U single point, 14 runs (24 atoms, spin-polarised): from 31 s (60 k-points) to 80 s (72 k-points) on 16 vCPUs, summing to 12 min.", "UppASD, classical Heisenberg Monte Carlo temperature scan with the model's ground state and spin waves (2 spins and 10 couplings per cell, supercells of some thousands of spins): 16 s on 16 vCPUs (AMD EPYC).", "Together these used 3.1 vCPU-hours."]}}